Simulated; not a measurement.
{"formula": "CaMgAgAu", "space_group": "F-43m", "property": "plasma frequency and Fermi velocity", "method": {"name": "r²SCAN", "program": "The DFT code and BoltzTraP2 26.3.1", "known_error": "In our tests on 28 metals, its plasma frequencies missed the measured ones by 13% in the median and were mostly too high, most of all in the magnets Fe and FeSn, at 1.7 and 2.6 times the measured."}, "notes": ["BoltzTraP2 interpolated the bands from 104 irreducible k-points. The sums over the Fermi surface are at 300 K, without spin–orbit coupling. The plasma frequency is Drude's, unscreened. All electrons are taken to have one mean free path λ, which isn't calculated. Correlations that make electrons heavier are left out."], "structure": {"cell": {"a": 6.957}, "sites": [["Ca", "4a", 0, 0, 0], ["Mg", "4b", 0.5, 0.5, 0.5], ["Ag", "4c", 0.25, 0.25, 0.25], ["Au", "4d", 0.75, 0.75, 0.75]], "relaxed_in": "r²SCAN", "starting_structure": "a calculated one from the Alexandria database"}, "values": {"plasma_frequency_eV": 6.72, "rms_fermi_velocity_1e5_m_per_s": 9.25, "resistivity_times_mean_free_path_1e-16_ohm_m2": 10.5}, "ground_state": {"method": "r²SCAN", "program": "dft", "energy_above_hull_meV_per_atom": 68, "magnetic_order": "none"}, "notes_on_the_results": {"notes": ["On their own k-mesh, these sums have 0.42 states per eV and atom at the Fermi level."]}, "run_times": {"this_property": ["r²SCAN single point with band energies, 3 runs (4 atoms, 8×8×8 k-mesh): from 10 s (bands at 45 k-points) to 17 s (bands at 320 k-points) on 4 vCPUs (AMD EPYC), summing to 39 s.", "BoltzTraP2, band interpolation and Boltzmann transport, 2 runs (4 atoms, 4 bands): 8 s (45 irreducible k-points) and 10 s (104 irreducible k-points) on 4 vCPUs (Intel Xeon).", "Together these used 3.8 vCPU-minutes."]}}